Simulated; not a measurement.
{"formula": "MgCdTe2", "space_group": "I-42d", "property": "point defect", "of": {"defect": "F on Te's site"}, "method": {"name": "HSE06 supercell at one k-point, with the atoms held where r²SCAN+rVV10 left them after a search in PBEsol, and corrected for its size", "program": "VASP 6.6.1, with our DFT code for the band gap and the permittivities, and pydefect 0.10.1 for the correction", "known_error": "Twenty donors' levels were 0.13 eV from measured ones on average, but the eight deeper than 0.1 eV were 0.3 off and the worst 1.2."}, "notes": ["Charges from +1 to −3 were calculated, in a supercell of 48 atoms whose images lie 12.1 Å apart. There, at one mean-value k-point, away from Γ, VASP relaxed 20 defect structures with PBEsol, and then, with r²SCAN+rVV10, the best at each charge that the defect held. A relaxation stops, often at its first step in the second functional, once it is predicted to gain under 4 meV more in the first or 8 meV in the second, and that gain is counted. One that runs out of steps may have up to 50 meV left. The size correction (after Kumagai and Oba) uses a static permittivity of 8.6 to 8.7 by axis.", "Only the nearest neighbours are listed, so longer bonds may be left out.", "The remaining notes are on the crystal's structure and ground state.", "The gap in r²SCAN+rVV10 is typically 20 to 30% too narrow, by our tests.", "With spin–orbit coupling a gap in r²SCAN+rVV10 is usually too narrow, so it needn't be nearer the real one than the gap without."], "caution": "Some of these results are doubtful; see the notes after them.", "structure": {"cell": {"a": 6.471, "c": 12.977}, "sites": [["Mg", "4a", 0, 0, 0], ["Cd", "4b", 0, 0, 0.5], ["Te", "8d", 0.2441, 0.25, 0.125]], "relaxed_in": "r²SCAN+rVV10", "starting_structure": "a calculated one from the Materials Project"}, "values": {"host_band_gap_eV": 2.45, "stable_charges": null, "transition_levels": [{"charges": "+1/-1", "above_valence_band_eV": null, "below_conduction_band_eV": null}]}, "ground_state": {"method": "r²SCAN+rVV10", "program": "our DFT code", "energy_above_hull_meV_per_atom": 3, "magnetic_order": "none"}, "notes_on_the_results": {"notes": ["VASP then ran HSE06 on four of the defect's structures and on the perfect cell, with the atoms held. Those are the states that were stable in r²SCAN or might become so, and the hybrid hasn't tested any other charge. The valence-band top is the perfect cell's highest level, moved by r²SCAN's step from its k-point to the true top, and the gap of 2.5 eV is HSE06's by our DFT code. These values leave out spin–orbit coupling, which narrows the ground state's gap by 0.26 eV.", "As the Fermi level rises through the gap, the defect's charge seems to go from +1 to −1. (+1/−1) isn't settled: at a charge of 0, the study in r²SCAN, with self-interaction taken out, traps its electron, and the hybrid binds it less than that study does, and by under 0.6 eV if at all, on a structure from that study. Whatever that state's energy, the charges +1 and −1 cross 1.74 eV above the valence-band top and 0.71 eV below the conduction-band bottom, so the donor level is at least that deep. The charge of −1 may not be stable at all, since the state at a charge of 0 may lie lower.", "Counting from the valence-band top, the study from r²SCAN+rVV10's energies, in the same gap, has (+1/−1) at 1.53 eV.", "At a charge of +1, it has 2 Mg at 1.92 Å, where Te had 2 Mg at 2.78 Å and 2 Cd at 2.83 Å (of which 2 Cd are now 4.29 to 4.38 Å away), and lies 1.1 Å off the site, and 2 Cd atoms have moved 0.7 to 0.8 Å away from the defect's site. At a charge of −1, it has 2 Mg at 1.90 Å, where Te had 2 Mg at 2.78 Å and 2 Cd at 2.83 Å (of which 2 Cd are now 3.43 to 3.51 Å away), and lies 1.5 Å off the site, and 2 Cd atoms have moved 0.8 to 1.0 Å towards the defect's site.", "These further numbers aren't settled. A state at a charge of 0 isn't counted, since a carrier is bound less than in r²SCAN with its self-interaction taken out. If it is counted, then by HSE06's own states, at +1, 0 and −1, the metastable (+1/0) lies 0.27 eV below the conduction-band bottom.", "HSE06 often makes so wide a gap too narrow, by a few tenths of an eV or, in the widest, by over 2 eV, so levels may lie further from one edge or both than is given, and one just inside the true gap may be missed."]}, "run_times": {"this_property": ["Our DFT code, r²SCAN single point, 2 runs (8 atoms): 8 s (32 k-points) and 11 s (147 k-points) on 4 vCPUs (AMD EPYC).", "Our DFT code, r²SCAN single point with band energies, 3 runs (8 atoms): from 6 s (32 k-points, bands at 3 k-points) to 11 s (32 k-points, bands at 39 k-points) on 4 vCPUs (AMD EPYC), summing to 27 s.", "Our DFT code, HSE06 single point (8 atoms, 32 k-points): 25 s on 16 vCPUs (AMD EPYC).", "Our DFT code, r²SCAN DFPT Γ-point phonons, permittivity and Born charges with their ground state (8 atoms, 75 k-points, further k-points of its own for the field's response): 50 s on 16 vCPUs (AMD EPYC).", "pydefect, finite-size charge corrections, 27 runs: 2 to 3 s each on 4 vCPUs, summing to 55 s.", "Its runs, timed or not, include those on the perfect crystal, and the semilocal search for the defect's structures."]}}